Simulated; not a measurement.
{"formula": "ZrSe5", "space_group": "Cmcm", "property": "Seebeck coefficient against doping and temperature", "of": {"carriers": "holes"}, "method": {"name": "Boltzmann equation at a constant relaxation time, on HSE06's bands with spin–orbit coupling, as our own script fitted them to its levels and r²SCAN's", "program": "The DFT code and BoltzTraP2 26.3.1", "known_error": "In our tests on five undoped semimetals at 300 K, it had the wrong sign in two, and missed the measured coefficients by 8 to 79 μV/K, while it gave another, Fe₂VAl, a false gap of about 1 eV. In later tests with the DFT code on ScAs and WSi₂, whose bands overlap by over 1 eV, it had the right signs, and missed their small coefficients by up to 7 μV/K. In our tests on 16 doped crystals with gaps under 1 eV in r²SCAN, it missed 66 measured coefficients by 20 μV/K in the median, and nine in ten by under 70. Our checks add no k-points between the lines that a note describes, so a value can occasionally be off by several times what they show, above all where many bands cross near an edge, as in a supercell."}, "notes": ["Each mass is that of one parabolic band with as many holes and the same conductivity or Seebeck coefficient. Those are of the holes alone, and count the undoped crystal's own among them.", "While one sign of carrier conducts, the coefficient depends on how the relaxation time changes with energy, and not on its length. The second set of values has scattering in proportion to the density of states, which in doped crystals missed measurements by more, nearly always falling short, and sometimes had the wrong sign.", "Doping only moves the Fermi level in the static crystal's bands, which is crude at 10²¹ per cm³. Phonon drag and polarons are left out, and whether the crystal can be so doped or so heated isn't calculated."], "caution": "Some of these results are doubtful; see the notes after them.", "structure": {"cell": {"a": 3.705, "b": 13.807, "c": 12.355}, "sites": [["Zr", "4c", 0, 0.1762, 0.25], ["Se", "4c", 0, 0.8222, 0.25], ["Se", "8f", 0, 0.2825, 0.0601], ["Se", "8f", 0, 0.441, 0.6541]], "relaxed_in": "r²SCAN+rVV10", "starting_structure": "a calculated one, made by putting other elements into a structure from the Materials Project or the Crystallography Open Database and relaxing it with the learned potential PET-OMat"}, "values": {"net_doping_per_cm3": [1e+18, 1e+19, 1e+20, 1e+21], "seebeck_coefficient_microvolt_per_K": {"300 K": [333, 197, 45, null], "600 K": [17, 168, 89, null], "900 K": [-13, 47, 122, null]}, "seebeck_coefficient_with_scattering_by_density_of_states_microvolt_per_K": {"300 K": [297, 164, 31, null], "600 K": [55, 158, 61, null], "900 K": [41, 78, 80, null]}, "seebeck_coefficient_by_axis_microvolt_per_K": {"a": {"300 K": [320, 196, 45, null], "600 K": [-26, 148, 93, null], "900 K": [-49, 14, 126, null]}, "b": {"300 K": [null, null, null, null], "600 K": [null, null, null, null], "900 K": [null, null, null, null]}, "c": {"300 K": [null, 198, 44, null], "600 K": [92, 196, 84, null], "900 K": [52, 100, 117, null]}}, "conductivity_over_relaxation_time_1e18_per_ohm_m_s": {"300 K": [0.4, 3.4, 23, null], "600 K": [2.5, 3.6, 21, null], "900 K": [6.9, 7.1, 20, null]}, "conductivity_over_relaxation_time_by_axis_1e18_per_ohm_m_s": {"a": {"300 K": [0.69, 5.8, 38, null], "600 K": [4.7, 6.3, 36, null], "900 K": [13, 13, 35, null]}, "b": {"300 K": [null, null, null, null], "600 K": [null, null, null, null], "900 K": [null, null, null, null]}, "c": {"300 K": [null, 4.4, 31, null], "600 K": [2.7, 4.5, 28, null], "900 K": [7.3, 8.0, 25, null]}}, "undoped_seebeck_coefficient_microvolt_per_K": {"300 K": -17, "600 K": -12, "900 K": -20}, "undoped_seebeck_coefficient_with_scattering_by_density_of_states_microvolt_per_K": {"300 K": null, "600 K": 32, "900 K": 37}, "undoped_seebeck_coefficient_by_axis_microvolt_per_K": {"a": {"300 K": -77, "600 K": -55, "900 K": -56}, "b": {"300 K": null, "600 K": null, "900 K": null}, "c": {"300 K": null, "600 K": 65, "900 K": 46}}, "undoped_conductivity_over_relaxation_time_1e18_per_ohm_m_s": {"300 K": 0.18, "600 K": 2.5, "900 K": 6.9}, "undoped_conductivity_over_relaxation_time_by_axis_1e18_per_ohm_m_s": {"a": {"300 K": 0.34, "600 K": 4.7, "900 K": 13}, "b": {"300 K": null, "600 K": null, "900 K": null}, "c": {"300 K": null, "600 K": 2.6, "900 K": 7.2}}, "undoped_carriers_of_each_sign_per_cm3": {"300 K": 2.4e+17, "600 K": 4.4e+18, "900 K": 1.5e+19}, "fermi_level_below_the_valence_band_top_eV": {"300 K": [-0.05, 0.01, 0.15, null], "600 K": [-0.08, -0.03, 0.14, null], "900 K": [-0.08, -0.05, 0.12, null]}, "conductivity_mass_in_electron_masses": {"300 K": [0.078, 0.083, 0.12, null], "600 K": [0.1, 0.1, 0.13, null], "900 K": [0.12, 0.12, 0.15, null]}, "seebeck_mass_in_electron_masses": {"300 K": [0.45, 0.44, 0.32, null], "600 K": [0.39, 0.39, 0.34, null], "900 K": [0.38, 0.38, 0.37, null]}, "highest_power_factor_over_relaxation_time_1e10_W_per_m_K2_s": {"300 K": 14, "600 K": 26, "900 K": 48}, "doping_at_that_power_factor_per_cm3": {"300 K": 1e+19, "600 K": 7e+20, "900 K": 8e+20}, "seebeck_coefficient_at_that_power_factor_microvolt_per_K": {"300 K": 170, "600 K": 54, "900 K": 73}, "with_a_coefficient_of_at_least_100_microvolt_per_K": {"highest_power_factor_over_relaxation_time_1e10_W_per_m_K2_s": {"600 K": 22, "900 K": 30}, "doping_at_that_power_factor_per_cm3": {"600 K": 4e+19, "900 K": 1e+20}, "seebeck_coefficient_at_that_power_factor_microvolt_per_K": {"600 K": 147, "900 K": 111}}, "gap_of_these_bands_eV": 0.19}, "ground_state": {"method": "r²SCAN+rVV10", "program": "dft", "energy_above_hull_meV_per_atom": 37, "magnetic_order": "none"}, "notes_on_the_results": {"notes": ["The bands are r²SCAN's, corrected by a fit to HSE06's own levels at 48 k-points. Near the edges the fit misses a point that is left out of it by about 6 meV, on average.", "The bands have a gap of 0.19 eV, against a gap of 0.15 eV in r²SCAN with spin–orbit coupling. HSE06 was made self-consistent on a thin k-mesh, which can widen a narrow gap by about 0.05 eV.", "The sums count the calculated bands' states within 1.2 eV of the band edges, with BoltzTraP2's limit on the Fermi function's argument (fd._FD_XMAX) set to 60. For the second set, our script finds the mean squared velocity at each energy in bins of 0.005 meV, on up to eight randomly shifted k-meshes.", "BoltzTraP2 interpolated the bands from 1,920 k-points that symmetry leaves distinct, and misses further points near the edges by about 2 meV. The crystal's lattice planes lie up to 12.4 Å apart, so each k-point near a band edge was put on a line of 12 across the zone, at right angles to those planes. As a check, the sums were repeated with lines of half as many, and with a Fourier series that is smoother from one line to the next, and on a coarser mesh of the interpolated bands, each time with other random shifts. That changes the given tables of Seebeck coefficients and conductivities by 5% or less, with a coefficient's size taken as at least 86 μV/K and at most 500. Any that it changes by over 5%, or doesn't give, is null, as is an axis's coefficient wherever its conductivity is. So is any mass or power factor that rests on one, or itself changes by over 10%, or whose best doping isn't settled. The values along an axis are null wherever it conducts under 2% as well as the best, since the fit's errors of a few meV can exceed the bands' own dispersion along it.", "If the real crystal has a gap, even HSE06 may leave it too narrow or closed, since the structure was relaxed without one, which can move the bonds that set it.", "The undoped crystal's own electrons and holes change the coefficient by 10 μV/K or more up to 10¹⁸ per cm³ at 300 K, up to 10¹⁹ at 600 K and up to 10²⁰ at 900 K, and the second set's often at heavier doping and lower temperature too. Those values, of which some even have their sign reversed, hang on the gap, and on giving electrons and holes the same relaxation time.", "The undoped values hang on the gap, and the coefficient above all on the assumption that electrons and holes have the same relaxation time. At 600 and 900 K the two sets disagree even in its sign, so the bands alone don't settle it.", "A Seebeck coefficient is also null where the Fermi level would lie over 0.5 eV beyond the gap, which wasn't calculated.", "The values without an axis are for grains of all orientations side by side. It can conduct under 5% as well along b as it does at best, so the coefficient there is of little use, and a few carriers of the other sign can set it.", "The highest power factor is sought among the dopings of 10¹⁷ to 10²¹ per cm³ that give the coefficient the carriers' own sign, and leave the Fermi level within 0.5 eV of the gap. At 600 and 900 K it is still rising at one of those limits. At 600 and 900 K its coefficient is under 100 μV/K in size, so the carriers' own conduction of heat would leave a poor thermoelectric.", "The remaining notes are on the crystal's structure and ground state.", "The ground state's bands, in r²SCAN+rVV10, touch or overlap only slightly, and that functional can close a real gap."]}, "run_times": {"this_property": ["r²SCAN single point, 2 runs (12 atoms): 12 s (40 k-points) and 23 s (180 k-points) on 4 vCPUs (AMD EPYC).", "r²SCAN single point with band energies, 4 runs (12 atoms, 80 k-points): from 10 s (bands at 74 k-points) to 29 s (bands at 443 k-points) on 16 vCPUs (AMD EPYC), summing to 67 s.", "r²SCAN single point with band energies, 3 runs (12 atoms, 80 k-points): from 18 s (bands at 29 k-points) to 22 s (bands at 43 k-points) on 4 vCPUs (AMD EPYC), summing to 60 s.", "r²SCAN+SOC single point with band energies, 29 runs (12 atoms, 80 k-points): from 24 s (bands at 6 k-points) to 2.7 min (bands at 80 k-points) on 16 vCPUs, summing to 35 min.", "Gaussian-process model of a hybrid's correction to the bands, 4 runs: 2 to 3 s each on 4 vCPUs, summing to 11 s.", "HSE06+SOC single point with band energies, 4 runs (12 atoms, 12 k-points, light settings): from 88 s (bands at 9 k-points) to 2.4 min (bands at 12 k-points) on 32 vCPUs (AMD EPYC), summing to 7.4 min.", "BoltzTraP2, band interpolation and Boltzmann transport, 4 runs (12 atoms, 8 bands): from 53 s to 1.9 min (both of those: 1,920 irreducible k-points) on 4 vCPUs (AMD EPYC), summing to 5.9 min.", "Together these used 14 vCPU-hours."]}}